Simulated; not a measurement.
{"formula": "Sr2Si", "space_group": "Pnma", "property": "point defect", "of": {"defect": "C on Si's site"}, "method": {"name": "HSE06 supercell at one k-point, with the atoms held where r²SCAN left them after a search in PBEsol, and corrected for its size", "program": "VASP 6.6.1, with our DFT code for the band gap and the permittivities, and pydefect 0.10.1 for the correction", "known_error": "This sort of defect wasn't checked systematically, but donors' levels deeper than 0.1 eV were 0.3 eV from measured ones on average, and anion vacancies' 0.5 eV."}, "notes": ["Charges from +4 to −2 were calculated, in a supercell of 48 atoms whose images lie 12.6 Å apart. There, at one mean-value k-point, away from Γ, VASP relaxed 27 defect structures with PBEsol, and then, with r²SCAN, the best at each charge that the defect held. A relaxation stops, often at its first step in the second functional, once it is predicted to gain under 4 meV more in the first or 8 meV in the second, and that gain is counted. One that runs out of steps may have up to 50 meV left. The size correction (after Kumagai and Oba) uses a static permittivity of 22 to 26 by axis.", "VASP then ran HSE06 on six of the defect's structures and on the perfect cell, with the atoms held. Those are the states that were stable in r²SCAN or might become so, and the hybrid hasn't tested any other charge. The valence-band top is the perfect cell's highest level, moved by r²SCAN's step from its k-point to the true top, and the gap of 0.8 eV is HSE06's by our DFT code."], "caution": "Some of these results are doubtful; see the notes after them.", "values": {"host_band_gap_eV": 0.82, "stable_charges": [2, 1, 0], "transition_levels": [{"charges": "+2/+1", "above_valence_band_eV": null, "below_conduction_band_eV": null}, {"charges": "+1/0", "above_valence_band_eV": 0.66, "below_conduction_band_eV": 0.16}]}, "structure": {"cell": {"a": 8.132, "b": 5.142, "c": 9.58}, "sites": [["Sr", "4c", 0.0187, 0.25, 0.1739], ["Sr", "4c", 0.1506, 0.25, 0.5785], ["Si", "4c", 0.2532, 0.25, 0.8985]], "relaxed_in": "r²SCAN", "starting_structure": "a measured one from the Crystallography Open Database"}, "ground_state": {"method": "r²SCAN", "program": "our DFT code", "energy_above_hull_meV_per_atom": 0, "magnetic_order": "none"}, "notes_on_the_results": {"notes": ["A carrier that is widely spread in r²SCAN isn't shown to be localised in the hybrid. In so small a cell its exchange with itself and the size correction then make its level too deep, so that isn't settled.", "As the Fermi level rises through the gap, the defect's charge goes from +2 to +1, then 0. (+2/+1) isn't settled, and came out 0.27 eV above the valence-band top and 0.55 eV below the conduction-band bottom. (+1/0) lies 0.66 eV above the valence-band top and 0.16 eV below the conduction-band bottom. No negative state was found to be stable in the gap (though the crossing (0/−1) lies only 0.11 eV inside the conduction band).", "Counting from the valence-band top, the study from r²SCAN's energies, in the same gap, has (+2/+1) at 0.19 eV; (+1/0) at 0.72 eV.", "At a charge of 0, it has 1 Si at 1.87 Å and 4 Sr at 2.64 to 2.94 Å, where Si had 9 Sr at 3.18 to 3.83 Å (of which 5 Sr are now 5.32 to 5.73 Å away), and lies 3.5 Å off the site. At a charge of +1, with one unpaired electron and 53% of the atoms' spin on one C, it has 1 Si at 1.86 Å and 4 Sr at 2.68 to 2.92 Å, where Si had 9 Sr at 3.18 to 3.83 Å (of which 5 Sr are now 5.34 to 5.71 Å away), and lies 3.5 Å off the site. At a charge of +2, with two unpaired electrons and 48% of the atoms' spin on one C, it has 1 Si at 1.83 Å and 4 Sr at 2.71 to 3.00 Å, where Si had 9 Sr at 3.18 to 3.83 Å (of which 5 Sr are now 5.30 to 5.75 Å away), and lies 3.5 Å off the site.", "That near the valence-band top, and at so high a charge, (+2/+1) may not lie in the gap at all, given the error of the correction for the cell's size.", "Each charge's spin was chosen at a k-point that splits degenerate levels, and in PBEsol unless another came close there, so a higher one may be the true one. At a charge of 0, +1 and +2 it has moved so far that it is really an interstitial beside a vacancy. An electron that might trap itself beside it wasn't sought. Only the nearest neighbours are listed, so longer bonds may be left out.", "The remaining notes are on the crystal's structure and ground state.", "At its size, the gap in r²SCAN is typically 20 to 40% too narrow, by our tests, and can be under half the real one."]}, "run_times": {"this_property": ["Our DFT code, r²SCAN single point (12 atoms, 24 k-points): 4 s on 4 vCPUs (Intel Xeon 6975P-C).", "Our DFT code, HSE06 single point with band energies (12 atoms, 54 k-points, bands at 3 k-points): 86 s on 32 vCPUs (AMD EPYC).", "Our DFT code, r²SCAN single point with band energies (12 atoms, 54 k-points, bands at 4 k-points): 6 s on 4 vCPUs (AMD EPYC 9R45).", "Our DFT code, r²SCAN DFPT Γ-point phonons, permittivity and Born charges with their ground state (12 atoms, 108 k-points, further k-points of its own for the field's response): 5.6 min on 4 vCPUs (Intel Xeon 6975P-C).", "pydefect, finite-size charge corrections, 41 runs: 2 to 4 s each on 4 vCPUs (AMD EPYC), summing to 1.8 min.", "Its runs, timed or not, include those on the perfect crystal, and the semilocal search for the defect's structures."]}}